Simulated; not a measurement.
{"formula": "Mn2InTaO6", "space_group": "R3", "property": "refractive index and optical absorption", "method": {"name": "r²SCAN+U by independent particles, moved to HSE06's gap, without excitons, local fields, phonons or spin–orbit coupling", "program": "dft", "known_error": "We have no test on magnets, and in our tests on 54 other crystals with direct gaps over 1.2 eV, it missed the refractive index measured below the gap by 3% on average."}, "notes": ["In a magnet one shift for all transitions is crude, and those within an ion's own shell, which colour many such crystals, are missing.", "The onsets share the error of HSE06's gap. In our tests on 44 magnetic insulators of 3d metals, HSE06 missed the measured gap, mostly an edge of absorption, by 0.7 eV on average, and was usually too wide.", "The remaining notes are on the crystal's structure and ground state.", "In our tests on oxides of divalent Mn or Ni, the gap in r²SCAN with a U was mostly too narrow, by up to 1.8 eV.", "r²SCAN+U can choose the wrong magnetic order, or give one to a crystal that really has none."], "values": {"refractive_index_at_long_wavelengths": 2.06, "electronic_permittivity": 4.26, "refractive_index_at_589_nm": 2.12, "refractive_index_at_589_nm_by_polarisation": {"across c": 2.13, "along c": 2.08}, "birefringence_at_long_wavelengths": 0.045, "birefringence_at_589_nm": 0.05, "abbe_number": 27, "onset_of_direct_absorption_at_1_per_μm_eV": 4.02, "onset_above_band_gap_eV": 0.3, "onset_of_direct_absorption_at_10_per_μm_eV": 4.45, "direct_absorption_at_589_nm_per_μm": 0, "efficiency_of_an_ideal_solar_cell_0.5_μm_thick_by_direct_absorption_percent": 0.1}, "structure": {"cell": {"a": 5.389, "c": 14.215}, "sites": [["Mn", "3a", 0, 0, 0], ["Mn", "3a", 0, 0, 0.4966], ["In", "3a", 0, 0, 0.7178], ["Ta", "3a", 0, 0, 0.2148], ["O", "9b", 0.0001, 0.3727, 0.9484], ["O", "9b", 0.0539, 0.6829, 0.7868]], "relaxed_in": "r²SCAN+U (U = 1.7 eV on Mn)", "starting_structure": "a calculated one from the Alexandria database"}, "ground_state": {"method": "r²SCAN+U", "program": "dft", "energy_above_hull_meV_per_atom": 21, "magnetic_order": "ferrimagnetic"}, "notes_on_the_results": {"notes": ["Every transition is moved up by 0.94 eV, which makes the least direct gap 3.78 eV, as in HSE06. The band gap in HSE06 is 3.71 eV, and without phonons nothing is absorbed between the two.", "The transition across r²SCAN+U's least direct gap, at Γ, is allowed: its Kane energy 2|p|²/m is 1.05 eV, as a mean over polarisations (1.6 across c and 0.00 along c). That is summed over the 2 transitions within about 0.03 eV of the lowest.", "Some polarisation reaches 1 per μm at 3.93 eV, and at 4.22 eV all of them do, a spread of 0.29 eV. By axis, it is first reached at 3.93 eV across c and 4.22 eV along c.", "Up to 11 eV, the mean ε₂, smoothed by 0.1 eV, has peaks of 2.4 at 5.0 eV, 4.9 at 6.4 eV, 5.7 at 7.0 eV and 4.7 at 8.0 eV."]}, "run_times": {"this_property": ["HSE06 single point with band energies (10 atoms, 4×4×4 k-mesh, bands at 1 k-point, spin-polarised): 22 s on 16 vCPUs (AMD EPYC).", "r²SCAN+U single point with independent-particle optics (10 atoms, 7×7×7 k-mesh, 89 bands, k·p interpolation between the k-points, spin-polarised): 2.1 min on 4 vCPUs (AMD EPYC).", "r²SCAN+U single point with independent-particle optics (10 atoms, 7×7×7 k-mesh, 1 k-point for the optics, 31 empty bands, spin-polarised): 78 s on 4 vCPUs (AMD EPYC).", "Together these used 19 vCPU-minutes."]}}